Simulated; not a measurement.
{"formula": "Sr2CuO2(CO3)", "space_group": "I4/m", "property": "phonon spectrum", "method": {"name": "harmonic phonons by finite displacements in r²SCAN", "program": "Our DFT code for the forces and phonopy 4.13 for the interpolation, with our own scripts for the force constants and sums", "known_error": "In our tests of r²SCAN, 11 of 136 crystals with a measured structure had an imaginary mode, and in 7 crystals whose lowest mode was at 20i to 73i cm⁻¹, VASP's lay within 9 cm⁻¹ of it."}, "notes": ["The force constants are from frozen waves at 4 distinct wavevectors, on a superlattice that is at least 15 Å across.", "The LO–TO splitting is from Born charges and ε∞ found by perturbation theory in our DFT code with PBEsol+U, on the crystal as relaxed in PBEsol+U, with a U of 7 eV on Cu, so the longitudinal modes and the highest frequency are less sure than the rest.", "The optical frequencies at Γ are without the shift of the longitudinal modes.", "The zone's boundary is listed only where a wave doubles the cell.", "The dispersion's lines are in the reciprocal axes of the conventional cell, and run from Γ up to the wave that doubles the primitive cell. A point with * is interpolated, which is least sure for the lowest branches, and can make a real mode imaginary. At ζ = 0 the longitudinal modes have their shift for that direction. Only the lowest and the highest modes are listed, and … stands for the rest.", "A negative frequency is an imaginary one.", "Wavevectors q are in the reciprocal axes of the conventional cell.", "The remaining notes are on the crystal's structure and ground state.", "r²SCAN can choose the wrong magnetic order, or give one to a crystal that really has none."], "caution": "Some of these results are doubtful; see the notes after them.", "values": {"has_imaginary_modes": true, "most_imaginary_frequency_cm-1": -41, "most_imaginary_at": "q = (1/2, 1/2, 0)", "highest_frequency_cm-1": 1576, "optical_frequencies_at_gamma_cm-1": [44, 44, 44, 58, 78, 78, 79, 79, 96, 101, 101, 102, 102, 106, 108, 112, 126, 132, 132, 136, 137, 137, 145, 145, 147, 149, 150, 151, 151, 152, 152, 152, 163, 165, 165, 165, 171, 177, 181, 181, 186, 192, 199, 201, 201, 213, 222, 231, 231, 239, 243, 244, 244, 252, 255, 255, 258, 264, 266, 278, 278, 298, 298, 308, 318, 351, 351, 362, 363, 363, 399, 407, 416, 469, 509, 509, 530, 535, 551, 551, 566, 678, 678, 678, 682, 701, 701, 702, 705, 864, 865, 865, 866, 1087, 1088, 1088, 1089, 1416, 1416, 1434, 1437, 1441, 1456, 1456, 1492], "highest_longitudinal_frequency_at_gamma_cm-1": 1571, "frequencies_at_zone_boundary_cm-1": {"q = (1/2, 1/2, 0)": [-41, -20, -15, 38, 77, 80, 80, 83, 84, 91, 98, 98, 99, 108, 108, 111, 115, 120, 120, 126, 129, 130, 130, 133, 134, 141, 147, 153, 155, 156, 156, 156, 162, 163, 165, 165, 167, 171, 172, 173, 173, 177, 183, 197, 204, 205, 206, 210, 224, 226, 230, 231, 231, 233, 239, 240, 241, 244, 247, 251, 253, 259, 259, 262, 290, 293, 319, 319, 323, 336, 347, 356, 430, 432, 436, 438, 455, 455, 456, 456, 579, 580, 580, 582, 678, 678, 679, 679, 702, 702, 702, 702, 866, 867, 868, 869, 1086, 1088, 1088, 1090, 1428, 1434, 1435, 1436, 1437, 1458, 1465, 1491], "q = (1/2, 0, 1/2)": [-31, 30, 44, 46, 64, 68, 69, 72, 83, 89, 91, 95, 101, 104, 105, 108, 112, 112, 120, 126, 127, 129, 132, 134, 139, 143, 145, 149, 152, 154, 155, 155, 157, 160, 161, 165, 166, 168, 174, 175, 177, 183, 184, 192, 192, 193, 212, 213, 217, 224, 225, 234, 236, 238, 240, 243, 244, 247, 253, 255, 262, 262, 269, 270, 287, 288, 310, 311, 352, 357, 357, 363, 399, 407, 428, 428, 448, 449, 542, 542, 548, 548, 570, 570, 678, 678, 679, 680, 701, 702, 703, 703, 864, 865, 868, 868, 1087, 1088, 1089, 1089, 1423, 1429, 1433, 1437, 1440, 1455, 1464, 1500], "q = (0, 0, 1)": [-16, -16, 48, 48, 50, 70, 76, 76, 77, 77, 89, 89, 95, 96, 96, 97, 107, 107, 115, 123, 123, 124, 134, 134, 137, 147, 147, 149, 150, 150, 152, 152, 157, 157, 163, 164, 165, 165, 166, 173, 177, 187, 190, 190, 193, 196, 196, 203, 227, 230, 232, 233, 233, 243, 243, 255, 255, 256, 260, 260, 268, 274, 277, 277, 299, 299, 304, 315, 351, 351, 363, 363, 395, 399, 408, 445, 466, 510, 510, 530, 535, 551, 551, 565, 677, 679, 679, 682, 701, 701, 701, 705, 864, 865, 865, 866, 1087, 1088, 1088, 1089, 1417, 1417, 1436, 1439, 1441, 1452, 1452, 1576]}, "dispersion_cm-1": {"(ζ, 0, 0)": {"ζ = 0": [0, 0, 0, 44, 44, 44, 58, 78, 79, 79, 82, 96, 101, 102, 102, 104, 106, 108, 112, 126, "…", 1434, 1434, 1437, 1441, 1456, 1456, 1492], "ζ = 1/2*": [-35, 27, 39, 51, 62, 65, 73, 75, 82, 89, 91, 94, 100, 101, 108, "…", 1438, 1441, 1454, 1461, 1502], "ζ = 7/12*": [-36, 24, 38, 53, 68, 69, 72, 73, 83, 87, 91, 92, 98, 101, 106, "…", 1438, 1440, 1454, 1460, 1511], "ζ = 1": [-16, -16, 48, 48, 50, 70, 76, 76, 77, 77, 89, 89, 95, 96, 96, 97, 107, 107, 115, 123, 123, 124, "…", 1436, 1439, 1441, 1452, 1452, 1576]}, "(ζ, ζ, 0)": {"ζ = 0": [0, 0, 0, 44, 44, 44, 58, 78, 79, 79, 82, 96, 101, 102, 102, 104, 106, 108, 112, 126, "…", 1434, 1434, 1437, 1441, 1456, 1456, 1492], "ζ = 1/4*": [12, 22, 32, 45, 52, 53, 80, 83, 86, 88, 90, 93, 98, 99, 100, "…", 1435, 1438, 1438, 1457, 1460, 1491], "ζ = 1/2": [-41, -20, -15, 38, 77, 80, 80, 83, 84, 91, 98, 98, 99, 108, 109, "…", 1436, 1437, 1458, 1465, 1491]}, "(0, 0, ζ)": {"ζ = 0": [0, 0, 0, 44, 44, 44, 60, 78, 78, 79, 79, 96, 101, 101, 102, 102, 106, 108, 112, 126, 132, 132, 136, "…", 1434, 1437, 1441, 1456, 1456, 1571], "ζ = 1/2*": [20, 20, 36, 36, 47, 60, 65, 76, 76, 80, 80, 95, 95, 96, 101, 104, 106, 106, 110, 123, 126, 126, "…", 1435, 1438, 1441, 1454, 1454, 1573], "ζ = 1": [-16, -16, 48, 48, 50, 70, 76, 76, 77, 77, 89, 89, 95, 96, 96, 97, 107, 107, 115, 123, 123, 124, "…", 1436, 1439, 1441, 1452, 1452, 1576]}}, "density_of_states": {"bin_width_cm-1": 100, "percent_of_modes": [11, 30, 19, 6, 6, 5, 4, 4, 4, 0, 4, 0, 0, 0, 7, 0], "percent_imaginary": 1.0}, "mean_frequency_cm-1": null, "zero_point_energy_meV_per_atom": null, "vibrational_entropy_J_per_K_mol_atoms": null, "isochoric_heat_capacity_J_per_K_mol_atoms": null}, "structure": {"cell": {"a": 7.788, "c": 15.051}, "sites": [["Sr", "4e", 0, 0, 0.1284], ["Sr", "4e", 0, 0, 0.3518], ["Sr", "8g", 0, 0.5, 0.1356], ["Cu", "8f", 0.25, 0.25, 0.25], ["C", "8h", 0.2447, 0.2642, 0], ["O", "8h", 0.0783, 0.266, 0], ["O", "16i", 0.0001, 0.2499, 0.2397], ["O", "16i", 0.1744, 0.2367, 0.4258]], "relaxed_in": "r²SCAN", "starting_structure": "a calculated one from the Materials Project"}, "ground_state": {"method": "r²SCAN", "program": "our DFT code", "energy_above_hull_meV_per_atom": 23, "magnetic_order": "antiferromagnetic"}, "notes_on_the_results": {"notes": ["There are imaginary modes at 3 of the 4 wavevectors that were calculated. The lowest calculated mode is 41i cm⁻¹ at q = (1/2, 1/2, 0). It has 72% of its kinetic energy on O and 24% on Sr. O moves furthest. So the crystal would distort at 0 K, unless zero-point motion prevents it. Heat can make such a structure stable, which harmonic phonons can't show.", "The sums over the modes don't count as values, since they need every mode to be real. With every imaginary mode, which is 1.0% of all, taken as a real one of the same size, the sums over the zone give a mean frequency of 403 cm⁻¹, a zero-point energy of 75.0 meV per atom, and at 298 K an entropy of 23.6 and a heat capacity of 18.5 J/(K·mol of atoms). The lowest gap in the spectrum runs from 592 to 677 cm⁻¹.", "The forces are those of its calculated antiferromagnetic order at 0 K.", "The remaining notes are on the crystal's structure and ground state.", "The crystal's relaxation began in space group I-4 with 36 atoms in the primitive cell, and ended within 0.03 Å of the higher symmetry of space group I4/m.", "Without a U, the gap in r²SCAN of a compound with moments on an open d shell can be several times too narrow."]}, "run_times": {"this_property": ["Our DFT code, r²SCAN single point, 134 runs (spin-polarised): from 58 s (36 atoms, 128 k-points) to 13 min (72 atoms, 64 k-points) on 16 vCPUs, summing to 7.8 h.", "Our DFT code, PBEsol+U single point, 3 runs (36 atoms, spin-polarised): from 18 s (3×3×3 k-mesh) to 62 s (128 k-points) on 16 vCPUs (AMD EPYC), summing to 1.7 min.", "Our DFT code, PBEsol+U search for the lowest filling of the orbitals (36 atoms, 9 k-points, spin-polarised, light settings): 62 s on 4 vCPUs (AMD EPYC).", "Our DFT code, PBEsol+U relaxation, 2 runs (36 atoms, spin-polarised): 53 s (5×5×5 k-mesh, 2 steps) and 84 s (4×4×4 k-mesh, 7 steps) on 16 vCPUs (AMD EPYC).", "Our DFT code, PBEsol+U single point with band energies, 3 runs (36 atoms, 5×5×5 k-mesh, spin-polarised): from 70 s (bands at 39 k-points) to 2.0 min (bands at 111 k-points) on 16 vCPUs (AMD EPYC), summing to 4.5 min.", "Our DFT code, PBEsol+U DFPT permittivity and Born charges with their ground state (36 atoms, 4×4×4 k-mesh, further k-points of its own for the field's response, spin-polarised): 5.1 min on 16 vCPUs (AMD EPYC).", "phonopy, phonon spectrum and thermal properties from given force constants (36 atoms): 47 s on 4 vCPUs (Intel Xeon).", "phonopy, phonon density of states from given force constants (36 atoms): 18 s on 4 vCPUs (Intel Xeon).", "phonopy, phonon dispersion from given force constants (36 atoms): 2 s on 4 vCPUs (Intel Xeon).", "Together these used 128 vCPU-hours."]}}